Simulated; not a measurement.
{"formula": "Ba4B11O20F", "space_group": "Cmc2_1", "property": "an insulator's optical gap, which is its quasiparticle gap less the exciton's binding", "method": {"name": "G₀W₀ with the Bethe–Salpeter equation, starting from the crystal as relaxed in r²SCAN", "program": "dft", "as_run": ["Optical gap by G₀W₀ and the Bethe–Salpeter equation, in the DFT code, from r²SCAN's states on its structure from r²SCAN. Spin–orbit coupling, phonons and the ions' screening are left out."], "by_quantity": ["optical gap: G₀W₀ and the Bethe–Salpeter equation, for the lowest exciton, which may be dark or indirect"], "in_general": "The lowest singlet exciton's binding energy is taken off G₀W₀'s gap from r²SCAN, which copper can make 1 eV too low. Spin–orbit coupling, phonons and the ions' screening are left out. The result missed 45 measured optical gaps above 3 eV by 0.4 eV on average, against HSE06's 0.8. It was 0.3 eV too high in d⁰ and f⁰ oxides under 5 eV, probably partly because our basis is incomplete, and averaged 0.3 too low above 5 eV. The DFT code calculates the quasiparticle levels and solves the equation. Our own scripts extrapolate both in k-points and basis, subtract the binding from the gap, and use the Wannier–Mott formula for an exciton that is too wide.", "caveats": ["No parameter was fitted to measurement, but r²SCAN is G₀W₀'s usual start here because it came nearest to measured gaps in tests, which may have included this crystal."]}, "notes": ["Optical gap by G₀W₀ and the Bethe–Salpeter equation, in the DFT code, from r²SCAN's states on its structure from r²SCAN. Spin–orbit coupling, phonons and the ions' screening are left out."], "caution": "Some of these results are doubtful; see the notes after them.", "values": {"optical_gap_by_G₀W₀_and_the_Bethe–Salpeter_equation_in_eV": 6.87, "energy_of_the_lowest_direct_exciton_by_G₀W₀_and_the_Bethe–Salpeter_equation_in_eV": 6.87, "excess_of_the_least_direct_gap_over_the_band_gap_by_G₀W₀_before_the_exciton_in_eV": 0, "binding_energy_of_the_exciton_that_the_optical_gap_counts_in_eV": 1.15, "band_gap_by_G₀W₀_before_the_exciton_in_eV": 8.02, "is_found_to_have_a_dark_or_weak_lowest_exciton_with_no_bright_line_within_0.4_eV_(counted_as_no_if_its_brightness_isn't_calculated)": false}, "structure": {"cell": {"a": 18.841, "b": 10.727, "c": 8.648}, "sites": [["Ba", "4a", 0, 0.0845, 0], ["Ba", "4a", 0, 0.3283, 0.3689], ["Ba", "8b", 0.1728, 0.2519, 0.7037], ["B", "4a", 0, 0.3279, 0.7795], ["B", "8b", 0.0652, 0.4167, 0.0112], ["B", "8b", 0.148, 0.2536, 0.1033], ["B", "8b", 0.1627, 0.0993, 0.3143], ["B", "8b", 0.1798, 0.032, 0.0493], ["B", "8b", 0.19, 0.4671, 0.0295], ["O", "4a", 0, 0.2421, 0.6663], ["O", "4a", 0, 0.4761, 0.0544], ["O", "8b", 0.063, 0.369, 0.8481], ["O", "8b", 0.08, 0.3129, 0.1144], ["O", "8b", 0.1224, 0.4878, 0.5188], ["O", "8b", 0.1425, 0.1435, 0.0029], ["O", "8b", 0.1535, 0.0794, 0.4688], ["O", "8b", 0.1652, 0.0014, 0.214], ["O", "8b", 0.1713, 0.2185, 0.262], ["O", "8b", 0.203, 0.3409, 0.0395], ["O", "8b", 0.2434, 0.4471, 0.5291], ["F", "4a", 0, 0.0888, 0.2957]], "relaxed_in": "r²SCAN", "starting_structure": "a measured one from the Crystallography Open Database"}, "notes_on_the_results": {"notes": ["Band gap by G₀W₀: 8.02 eV, direct, at Γ. Other k-points, in another valley or along a flat band, lie so near an edge in energy that whether the gap is direct is too close to tell. Taken at face value, the valence band is about as high at the zone-boundary point k = (0.5, 0.5, 0) as at Γ. Here k is in the reciprocal axes of the conventional cell.", "On r²SCAN's bands, all moved by one shift, the equation binds the lowest singlet exciton by 1.25 eV below the least direct gap, with an electronic permittivity of 2.50 in the random-phase approximation, after numerical corrections to the 1.11 and 1.09 eV that meshes of 8 and 27 k-points give. On G₀W₀'s own levels, by a run on a coarse mesh, that becomes 1.15 eV.", "The lowest singlet is dark, with an oscillator strength under 0.0001 per nm³. It sets the optical gap all the same, since it can still absorb a little, by itself or with a phonon. The first bright line lies about 13 meV above it.", "Optical gap: 6.87 eV, with a numerical error of about 0.14 eV."], "on_the_method": {"uncertainty_of_the_calculation": {"optical gap": "0.14 eV"}}}, "run_times": {"this_calculation": ["G₀W₀@r²SCAN quasiparticle energies with their ground state, 2 runs (72 atoms): 42 s (1 k-point, 2,335 bands, 105 eV screening cutoff) and 2.2 min (4 k-points, 2,185 bands, 100 eV screening cutoff) on 16 vCPUs (Intel Xeon).", "G₀W₀@r²SCAN quasiparticle energies with their ground state, 3 runs (72 atoms): from 83 s (1 k-point, 4,406 bands, 165 eV screening cutoff) to 7.0 min (1 k-point, 8,520 bands, 260 eV screening cutoff) on 60 vCPUs (Intel Xeon), summing to 12 min.", "G₀W₀@r²SCAN quasiparticle energies with their ground state (72 atoms, 1 k-point, 2,185 bands, 100 eV screening cutoff): 89 s on 4 vCPUs (Intel Xeon).", "r²SCAN single point with band energies, 3 runs (72 atoms): from 30 s (16 k-points, bands at 3 k-points) to 2.4 min (48 k-points, bands at 53 k-points) on 16 vCPUs, summing to 3.5 min.", "r²SCAN DFPT permittivity and Born charges with their ground state (72 atoms, 16 k-points): 15 min on 16 vCPUs (Intel Xeon).", "BSE@r²SCAN singlet and triplet excitons with their ground state and RPA screening, 3 runs (72 atoms, 49 valence and 12 conduction bands, 702 empty bands in the screening, 50 eV screening cutoff): from 4.4 min (8 k-points) to 12 min (3×3×3 k-mesh) on 16 vCPUs (AMD EPYC), summing to 22 min.", "BSE@r²SCAN singlet and triplet excitons with their ground state and RPA screening (72 atoms, 8 k-points, 90 valence and 44 conduction bands, 2,290 empty bands in the screening, 110 eV screening cutoff): 29 min on 32 vCPUs (AMD EPYC).", "BSE@G₀W₀@r²SCAN singlet exciton with its quasiparticle energies and ground state (72 atoms, 8 k-points, 49 valence and 12 conduction bands, 1,985 empty bands in the screening, 100 eV screening cutoff): 63 min on 16 vCPUs (AMD EPYC).", "Together these used 56 vCPU-hours."]}}